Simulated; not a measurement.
{"material": "V(110) on ThO₂(110) (fluorite structure)", "family": "metal films on oxides and halides", "design": {"metal": "V(110)", "substrate": "ThO2(110)"}, "interface": "V(110) on ThO₂(110) (fluorite structure)", "metal_structure": "bcc", "model": "A clean film on a clean face, at 0 K. It is strained to a common cell with at least six of its atoms to a layer, and never to a smaller one or a multiple of that, even where the two lattices match, so it usually meets the face at many different sites. The work of adhesion is the work to part them, or twice the metal's surface energy if that is less. The contact angle follows from it by the Young–Dupré equation.", "method": "r²SCAN+rVV10 with PAW at 450 eV, in the DFT code. The learned potential PET-MAD searched for the face's reconstruction and the film's placing, and DFT relaxed the lowest that it found, with the ceramic's lower half held and the film's outer layers rigid. There is no dipole correction. Each material's crystal and surface energy, and an insulator's band edges, were calculated once beforehand, and aren't among this design's timed runs.", "check_against_measurements": {"summary": "The work of adhesion was compared with published wetting, mostly read at second hand (Harding 1970, Ogino 1973, Li 1992, Gladkikh 2015, and others). Nearly all is of liquid drops, whose works were divided by 0.78, the median ratio of the liquids' measured tensions to the calculated surface energies. On 46 pairs, changes were 0.73 J/m² off, against 0.84 for predicting none, but changes of substrate alone were no better than predicting none, and Fe, Co and Ni on silica came out about 1 J/m² too low. So the least change is supported only for a change of metal. A single contact angle, fitted to all pairs, does better, at 0.60. Pairs that reacted in the laboratory were left out, though some are allowed here, such as Ti on MgO. The angle was not scored, and the height and the barrier are unchecked. Three pairs that were found later, on Y₂O₃ and BaTiO₃, were missed by 0.4 to 0.6 J/m², and leave those figures nearly as they are. Only 16 of the listed crystals were compared, so the rest are unchecked, as are films of Sb, Bi and compounds.", "properties": {"work of adhesion": {"bar": "missed, with an error in a change of 0.73 J/m² where at most 0.45 was allowed, and 73% of signs right where 80% were needed", "least_change_taken_as_resolved": "0.8 J/m²"}}, "failed": {"a work of adhesion's change between two substrates": "an error in a change of 0.68 J/m², against a bar of 0.45 and 0.60 for predicting no change"}}, "work_of_adhesion_J_per_m2": 1.82, "work_to_part_J_per_m2": 1.82, "work_to_part_before_sides_relax_J_per_m2": 3.36, "work_to_part_by_PET_MAD_J_per_m2": 1.28, "given_back_as_sides_relax_J_per_m2": {"film": 0.55, "ceramic": 0.98}, "contact_angle_degrees": 112, "metal_surface_energy_J_per_m2": 2.92, "ceramic_surface_energy_mean_of_both_faces_J_per_m2": 1.63, "first_layer_above_highest_ceramic_atom_angstrom": 1.44, "first_layer_to_nearest_ceramic_atom": {"V–O": {"least_angstrom": 2.04, "mean_angstrom": 2.45, "film_atoms": 14, "film_atoms_near_the_least": 10, "near_means_within_angstrom": 0.35}, "V–Th": {"least_angstrom": 2.77, "mean_angstrom": 3.1, "film_atoms": 14, "film_atoms_near_the_least": 6, "near_means_within_angstrom": 0.35}}, "in_the_top_angstrom_of_a_cell_of_the_bare_face": "2 O and 1 Th", "area_angstrom2": 88.3, "film_principal_strains": [0.0521, -0.0428], "angle_as_laid_between_film_shortest_in_plane_bond_and_face_shortest_repeat_degrees": 49.7, "k_mesh": [3, 3, 1], "electron_barrier_with_HSE06_edges_eV": 1.59, "ceramic_HSE06_gap_on_its_mesh_eV": 6.26, "barrier_range_over_the_middle_atoms_eV": 0.67, "barrier_definition": "The bulk's HSE06 conduction edge, lined up on the electrostatic potential at the slab's middle atoms, less the slab's r²SCAN+rVV10 Fermi level. The range is the span of those atoms' line-ups. That span is between single sites of a thin, relaxed slab, and isn't the mean's error. In 173 test designs the innermost atoms alone moved the mean by at most about 0.25 eV.", "bulk_HSE06_and_r2SCAN_edges_seconds_on_16_CPUs": 8, "structure_relaxed_by_PET_MAD": {"cell_angstrom": [[7.901, 5.587, 0.0], [-7.901, 5.587, 0.0], [0.0, 0.0, 27.517]], "elements": ["O", "O", "O", "O", "Th", "Th", "Th", "Th", "O", "O", "O", "O", "O", "O", "O", "O", "Th", "Th", "Th", "Th", "O", "O", "O", "O", "O", "O", "O", "O", "Th", "Th", "Th", "Th", "O", "O", "O", "O", "O", "O", "O", "O", "Th", "Th", "Th", "Th", "O", "O", "O", "O", "O", "O", "O", "O", "Th", "Th", "Th", "Th", "O", "O", "O", "O", "V", "V", "V", "V", "V", "V", "V", "V", "V", "V", "V", "V", "V", "V", "V", "V", "V", "V", "V", "V", "V", "V", "V", "V", "V", "V", "V", "V", "V", "V", "V", "V", "V", "V", "V", "V", "V", "V", "V", "V", "V", "V", "V", "V", "V", "V", "V", "V", "V", "V", "V", "V", "V", "V", "V", "V"], "positions_angstrom": [[5.926, 4.272, 5.5], [1.975, 4.272, 5.5], [-5.926, 4.272, 5.5], [-1.975, 4.272, 5.5], [-3.95, 5.588, 5.588], [0.001, 0.001, 5.588], [0.001, 5.588, 5.588], [3.951, 5.588, 5.588], [-1.975, 6.902, 5.5], [-5.926, 6.902, 5.5], [1.975, 6.902, 5.5], [5.926, 6.902, 5.5], [-3.95, 6.968, 7.403], [0.0, 1.381, 7.403], [0.0, 6.968, 7.403], [3.951, 6.968, 7.403], [-1.975, 8.381, 7.338], [1.976, 2.794, 7.338], [1.976, 8.381, 7.338], [-1.975, 2.794, 7.338], [3.951, 4.206, 7.403], [0.0, 4.206, 7.403], [0.0, 9.793, 7.403], [-3.95, 4.206, 7.403], [5.926, 4.19, 9.384], [1.975, 4.19, 9.384], [-5.926, 4.19, 9.384], [-1.975, 4.19, 9.384], [-3.95, 5.587, 9.384], [0.0, 0.0, 9.384], [-0.0, 5.587, 9.384], [3.95, 5.587, 9.384], [-1.975, 6.984, 9.384], [1.975, 1.397, 9.384], [1.975, 6.984, 9.384], [-1.975, 1.397, 9.384], [-3.963, 7.015, 11.466], [0.111, 1.391, 11.432], [-0.008, 6.957, 11.331], [3.887, 7.038, 11.297], [-1.974, 8.38, 11.398], [2.019, 2.851, 11.325], [1.931, 8.328, 11.327], [-1.975, 2.794, 11.288], [3.958, 4.214, 11.329], [0.06, 4.137, 11.3], [0.009, 9.748, 11.472], [-4.06, 4.193, 11.428], [5.776, 4.254, 13.432], [2.106, 4.186, 13.469], [-6.136, 4.195, 14.312], [-1.938, 4.092, 13.217], [-3.76, 5.561, 13.351], [-0.202, 0.028, 13.352], [0.033, 5.44, 13.252], [3.916, 5.727, 13.246], [-1.827, 6.918, 13.431], [-5.653, 6.985, 14.319], [1.846, 6.979, 13.464], [5.889, 7.083, 13.215], [4.29, 6.269, 16.0], [2.365, 4.387, 15.511], [0.846, 2.407, 15.53], [7.103, 6.095, 16.044], [1.618, 6.812, 15.498], [-0.296, 4.941, 15.996], [-1.958, 2.799, 14.824], [0.396, 9.141, 15.727], [-1.606, 7.221, 15.402], [-3.077, 5.044, 16.06], [3.145, 8.788, 15.546], [5.557, 3.972, 15.408], [-4.311, 7.631, 15.735], [-5.915, 5.591, 15.774], [5.648, 6.124, 17.888], [3.937, 4.14, 17.738], [2.221, 2.234, 17.732], [0.59, 0.206, 17.826], [2.817, 6.59, 17.772], [1.144, 4.603, 17.771], [-0.621, 2.665, 17.708], [1.738, 8.963, 17.737], [0.029, 7.065, 17.733], [-1.679, 5.084, 17.9], [-3.348, 2.952, 17.743], [-1.123, 9.365, 17.764], [-2.818, 7.416, 17.765], [-4.528, 5.407, 17.823], [4.232, 6.4, 19.913], [2.539, 4.405, 19.913], [0.846, 2.409, 19.913], [7.054, 6.001, 19.913], [1.41, 6.799, 19.913], [-0.283, 4.804, 19.913], [-1.976, 2.808, 19.913], [0.281, 9.194, 19.913], [-1.412, 7.198, 19.913], [-3.105, 5.203, 19.913], [3.103, 8.794, 19.913], [5.36, 4.006, 19.913], [-4.234, 7.597, 19.913], [-5.927, 5.602, 19.913], [5.643, 6.201, 22.018], [3.95, 4.205, 22.018], [2.256, 2.21, 22.018], [0.563, 0.215, 22.018], [2.821, 6.6, 22.018], [1.128, 4.604, 22.018], [-0.565, 2.609, 22.018], [1.692, 8.994, 22.018], [-0.001, 6.999, 22.018], [-1.694, 5.003, 22.018], [-3.387, 3.008, 22.018], [-1.13, 9.393, 22.018], [-2.823, 7.398, 22.018], [-4.516, 5.402, 22.018]]}, "structure_relaxed_by_DFT": {"cell_angstrom": [[7.901, 5.587, 0.0], [-7.901, 5.587, 0.0], [0.0, 0.0, 27.517]], "elements": ["O", "O", "O", "O", "Th", "Th", "Th", "Th", "O", "O", "O", "O", "O", "O", "O", "O", "Th", "Th", "Th", "Th", "O", "O", "O", "O", "O", "O", "O", "O", "Th", "Th", "Th", "Th", "O", "O", "O", "O", "O", "O", "O", "O", "Th", "Th", "Th", "Th", "O", "O", "O", "O", "O", "O", "O", "O", "Th", "Th", "Th", "Th", "O", "O", "O", "O", "V", "V", "V", "V", "V", "V", "V", "V", "V", "V", "V", "V", "V", "V", "V", "V", "V", "V", "V", "V", "V", "V", "V", "V", "V", "V", "V", "V", "V", "V", "V", "V", "V", "V", "V", "V", "V", "V", "V", "V", "V", "V", "V", "V", "V", "V", "V", "V", "V", "V", "V", "V", "V", "V", "V", "V"], "positions_angstrom": [[5.926, 4.272, 5.5], [1.975, 4.272, 5.5], [-5.926, 4.272, 5.5], [-1.975, 4.272, 5.5], [-3.95, 5.588, 5.588], [0.001, 0.001, 5.588], [0.001, 5.588, 5.588], [3.951, 5.588, 5.588], [-1.975, 6.902, 5.5], [-5.926, 6.902, 5.5], [1.975, 6.902, 5.5], [5.926, 6.902, 5.5], [-3.95, 6.968, 7.403], [0.0, 1.381, 7.403], [0.0, 6.968, 7.403], [3.951, 6.968, 7.403], [-1.975, 8.381, 7.338], [1.976, 2.794, 7.338], [1.976, 8.381, 7.338], [-1.975, 2.794, 7.338], [3.951, 4.206, 7.403], [0.0, 4.206, 7.403], [0.0, 9.793, 7.403], [-3.95, 4.206, 7.403], [5.926, 4.19, 9.384], [1.975, 4.19, 9.384], [-5.926, 4.19, 9.384], [-1.975, 4.19, 9.384], [-3.95, 5.587, 9.384], [0.0, 0.0, 9.384], [0.0, 5.587, 9.384], [3.95, 5.587, 9.384], [-1.975, 6.984, 9.384], [1.975, 1.397, 9.384], [1.975, 6.984, 9.384], [-1.975, 1.397, 9.384], [-3.97, 6.995, 11.448], [0.104, 1.387, 11.385], [-0.006, 6.966, 11.318], [3.887, 7.03, 11.287], [-1.977, 8.384, 11.423], [2.021, 2.835, 11.369], [1.929, 8.343, 11.366], [-1.975, 2.796, 11.277], [3.96, 4.212, 11.318], [0.062, 4.148, 11.287], [0.019, 9.769, 11.446], [-4.057, 4.205, 11.387], [5.808, 4.263, 13.363], [2.095, 4.204, 13.364], [-6.05, 4.206, 14.161], [-1.957, 4.11, 13.152], [-3.797, 5.524, 13.332], [-0.153, 0.07, 13.33], [0.02, 5.453, 13.225], [3.932, 5.733, 13.229], [-1.856, 6.918, 13.362], [-5.828, 6.986, 14.158], [1.862, 6.995, 13.383], [5.906, 7.073, 13.15], [4.251, 6.273, 15.963], [2.346, 4.376, 15.511], [0.804, 2.398, 15.464], [7.084, 6.107, 15.999], [1.583, 6.806, 15.512], [-0.323, 4.887, 15.953], [-1.989, 2.795, 14.772], [0.404, 9.195, 15.672], [-1.62, 7.273, 15.353], [-3.165, 5.094, 15.997], [3.119, 8.778, 15.456], [5.548, 3.908, 15.356], [-4.381, 7.576, 15.666], [-5.935, 5.595, 15.704], [5.628, 6.089, 17.818], [3.916, 4.116, 17.644], [2.197, 2.24, 17.639], [0.562, 0.213, 17.748], [2.811, 6.574, 17.696], [1.1, 4.626, 17.693], [-0.647, 2.658, 17.61], [1.713, 8.941, 17.637], [-0.011, 7.066, 17.617], [-1.712, 5.102, 17.813], [-3.33, 2.939, 17.6], [-1.135, 9.339, 17.679], [-2.856, 7.434, 17.681], [-4.548, 5.385, 17.751], [4.206, 6.393, 19.768], [2.513, 4.398, 19.768], [0.82, 2.403, 19.768], [7.028, 5.994, 19.768], [1.384, 6.792, 19.768], [-0.309, 4.797, 19.768], [-2.002, 2.802, 19.768], [0.256, 9.187, 19.768], [-1.438, 7.192, 19.768], [-3.131, 5.196, 19.768], [3.077, 8.788, 19.768], [5.335, 3.999, 19.768], [-4.259, 7.591, 19.768], [-5.952, 5.595, 19.768], [5.617, 6.194, 21.872], [3.924, 4.199, 21.872], [2.231, 2.203, 21.872], [0.538, 0.208, 21.872], [2.795, 6.593, 21.872], [1.102, 4.598, 21.872], [-0.591, 2.602, 21.872], [1.666, 8.987, 21.872], [-0.027, 6.992, 21.872], [-1.72, 4.997, 21.872], [-3.413, 3.001, 21.872], [-1.155, 9.386, 21.872], [-2.848, 7.391, 21.872], [-4.542, 5.396, 21.872]]}, "notes_on_the_results": {"warnings": ["The ceramic's top, from which the height is taken, is at its highest O, and 0.88 Å above the bare face's. Of the atoms in its outer 1 Å, 3 of 8 O have risen by 0.11 to 0.89 Å, 2 of 4 Th have risen by 0.15 Å and 2 of 8 O have sunk by 0.12 to 0.13 Å. The rest have kept their heights within 0.1 Å."]}, "run_times": ["search of a film's placings with PET-MAD (116 atoms): 115 s on 16 vCPUs (AMD EPYC).", "r²SCAN+rVV10 relaxation of a slab, 5 runs (56 to 116 atoms): 40 to 900 s each on 16 vCPUs (AMD EPYC).", "r²SCAN+rVV10 levels of a slab (116 atoms): 96 s on 16 vCPUs (AMD EPYC)."]}